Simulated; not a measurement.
{"formula": "TiAlGe", "space_group": "P4/nmm", "property": "optical response and colour of a metal", "method": {"name": "r²SCAN", "program": "dft", "known_error": "In our tests on 21 metals, its reflectance near 633 nm missed the measured one by 4 percentage points in the median, but by 19 to 28 in copper, TiN and AuAl₂, and in an earlier test by 38 in VN."}, "notes": ["The spectrum is that of independent particles, without local fields or spin–orbit coupling. The free electrons' damping isn't calculated, but taken as 0.1 eV. The transitions between bands are smeared by 0.1 eV, and their lifetimes, which would smooth peaks and dips, are left out.", "A reflectance is a flat surface's at normal incidence, and the colour is that of its mirror reflection in daylight. They and ε are means over polarisations. The film is free-standing and has that mean ε, and the sunlight is AM1.5G. The sphere is far smaller than the wavelength, and a value for a range is a mean over photon energy.", "The lowest plasmon is taken as the first energy at which ε₁ rises through zero with an ε₂ under 2, or under 5 if that zero is sharp. The strongest peak of energy loss can lie far higher. Over 8 eV ε₁ often grazes zero, so the plasmon can be many eV wide, and another zero could have counted. Its energy hasn't been tested against measurement."], "structure": {"origin_choice": 2, "cell": {"a": 3.935, "c": 6.441}, "sites": [["Ti", "2a", 0.75, 0.25, 0], ["Al", "2c", 0.25, 0.25, 0.3199], ["Ge", "2c", 0.25, 0.25, 0.7101]], "relaxed_in": "r²SCAN", "starting_structure": "a calculated one from the Alexandria database"}, "values": {"unscreened_plasma_energy_of_free_electrons_eV": 3.22, "least_unscreened_plasma_energy_over_polarisations_eV": 1.96, "polarisation_of_plasmon_and_onset": "across c", "lowest_plasmon_eV": 17.36, "interband_onset_eV": null, "reflectance_percent": {"450 nm": 52, "550 nm": 50, "633 nm": 51, "650 nm": 51}, "permittivity_at_633_nm": {"ε1": 13, "ε2": 21}, "interband_ε2": {"0.5 eV": 13, "0.75 eV": 11, "1 eV": 15, "1.25 eV": 22, "1.5 eV": 20, "2 eV": 21, "3 eV": 24, "5 eV": 17}, "colour_CIELAB": {"L*": 76, "a*": 2, "b*": -2, "C*": 3}, "sunlight_absorbed_by_an_opaque_piece_percent": 50, "daylight_through_a_10_nm_film_percent": 21, "width_of_hyperbolic_range_eV": 0.0, "absorption_of_a_small_sphere_in_water_um2_per_um3": {"400 to 700 nm": 8.5, "700 to 1350 nm": 3.1}, "mean_interband_ε2_from_800_to_2500_nm": 16}, "ground_state": {"method": "r²SCAN", "program": "dft", "energy_above_hull_meV_per_atom": 49, "magnetic_order": "none"}, "notes_on_the_results": {"notes": ["The free electrons' plasma energy is 3.22 eV (3.7 across c and 2.0 along c). The plasmon is given for light polarised across c, where the crystal conducts best. That polarisation's ε₁ first rises through zero at 0.65 eV, but with an ε₂ of 19 that is too damped to count as a plasmon. The lowest zero that is sharp, or has little loss, is the plasmon at 17.36 eV.", "Up to 8 eV, the mean ε₂ of the transitions between bands has local peaks of 25 at 2.9 eV and 18 at 5.0 eV. For light polarised across c, the ε₂ of the transitions between bands is already over 1 at 0.3 eV, the lowest energy that is looked at, so no onset is given. A clear window, in which it stays under 1 just above the plasmon, is looked for only where the plasmon lies under 5 eV.", "At 633 nm, depending on the polarisation, it reflects 53% across c and 47% along c, a contrast of 5 points by the unrounded values.", "The absorption of a small sphere of it in water has no strong, clear peak between 0.5 and 5 eV, but rises to 30 μm² per μm³ by 5 eV. The sphere's plasmon needs ε₁ near −3.5 and a small ε₂.", "From 4.23 eV to 5.18 eV, ε₁ is negative for one polarisation and positive for another, and that is the widest of several such stretches. But to count as hyperbolic it has to be larger in size than ε₂ in both, and no such range is 0.05 eV wide. Within that stretch it comes nearest at 4.85 eV, where ε is −4.5 + 15i across c and 5.4 + 19i along c."]}, "run_times": {"this_property": ["r²SCAN single point with independent-particle optics (6 atoms, 576 k-points, 71 bands, k·p interpolation between the k-points): 57 s on 4 vCPUs (Intel Xeon)."]}}